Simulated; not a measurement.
{"formula": "Mg2CdZn2S5", "space_group": "I-4m2", "property": "effective masses", "method": {"name": "r²SCAN without spin–orbit coupling or phonons, as the bare bands' conductivity masses, averaged over each edge's carriers at 300 K", "program": "The DFT code and BoltzTraP2 26.3.1", "known_error": "In our tests against HSE06 with spin–orbit coupling, r²SCAN's mean masses were 8% off for the electrons of 12 semiconductors and 13% off for the holes of nine, which were mostly too light."}, "notes": ["A carrier's mass is the harmonic mean over directions.", "The distance to the next band is the least at one k-point, among the states within 0.1 eV of the edge.", "Spin–orbit coupling splits a degenerate valence top, and can make the holes' density-of-states mass lighter.", "The remaining notes are on the crystal's structure and ground state.", "The gap in r²SCAN is typically 20 to 30% too narrow, by our tests."], "values": {"electron_mass_mₑ": 0.24, "electron_masses_by_direction_mₑ": {"in the ab plane": 0.24, "along c": 0.24}, "electron_density_of_states_mass_mₑ": 0.23, "effective_density_of_conduction_states_at_300_K_per_cm3": 2.8e+18, "conduction_bottom_at": "Γ", "distance_to_the_next_conduction_band_eV": 1.08, "hole_mass_mₑ": 1.4, "hole_masses_by_direction_mₑ": {"in the ab plane": 1.3, "along c": 1.8}, "hole_density_of_states_mass_mₑ": 4.2, "effective_density_of_valence_states_at_300_K_per_cm3": 2.1e+20, "valence_top_at": "Γ", "distance_to_the_next_valence_band_eV": 0.0}, "structure": {"cell": {"a": 3.944, "c": 28.142}, "sites": [["Mg", "4e", 0, 0, 0.393], ["Cd", "2a", 0, 0, 0], ["Zn", "4e", 0, 0, 0.2041], ["S", "2c", 0, 0.5, 0.25], ["S", "4f", 0, 0.5, 0.0562], ["S", "4f", 0, 0.5, 0.6581]], "relaxed_in": "r²SCAN", "starting_structure": "a calculated one, made by putting other elements into a structure from the Materials Project or the Crystallography Open Database and relaxing it with the learned potential PET-OMat"}, "ground_state": {"method": "r²SCAN", "program": "dft", "energy_above_hull_meV_per_atom": 26, "magnetic_order": "none"}, "notes_on_the_results": {"notes": ["Two bands meet at the valence top."]}, "run_times": {"this_property": ["r²SCAN single point with band energies, 5 runs (10 atoms, 49 k-points): from 12 s (bands at 35 k-points) to 2.2 min (bands at 320 k-points) on 4 vCPUs, summing to 6.3 min.", "r²SCAN single point with band energies (10 atoms, 49 k-points, bands at 237 k-points): 3 s on one H100 GPU.", "BoltzTraP2, band interpolation and Boltzmann transport (10 atoms, 6 bands, 610 irreducible k-points): 19 s on 4 vCPUs (AMD EPYC).", "Together these used 27 vCPU-minutes and 3 s of an H100."]}}